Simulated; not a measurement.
{"formula": "VP2O7", "space_group": "P-1", "property": "effective masses", "method": {"name": "r²SCAN+U without spin–orbit coupling or phonons, as the bare bands' conductivity masses, averaged over each edge's carriers at 300 K", "program": "The DFT code and BoltzTraP2 26.3.1"}, "notes": ["A carrier's mass is the harmonic mean over directions.", "The distance to the next band is the least at one k-point, among the states within 0.1 eV of the edge.", "A density-of-states mass is that of one band with both spins which would hold as many carriers.", "The moments are held in their order, which a real crystal may have lost at 300 K. Another order, even of nearly the same energy, can halve or double a heavy mass.", "These masses can depend strongly on the U, and with the same U two codes differed by a quarter in one of our tests. Real carriers in such a crystal may hop as small polarons, which are left out.", "Coordinates of k are in the reciprocal axes of the conventional cell.", "The remaining notes are on the crystal's structure and ground state.", "r²SCAN+U can choose the wrong magnetic order, or give one to a crystal that really has none.", "A U can give moments to a compound with one d electron that really has none, as it does the metal SrVO₃, and VO₂, whose ions really pair."], "caution": "Some of these results are doubtful; see the notes after them.", "values": {"electron_mass_mₑ": 7.2, "electron_masses_by_direction_mₑ": {"at 4° from a": 3.4, "at 7° from the normal to the ab plane": 11, "at 16° from b": 27}, "electron_density_of_states_mass_mₑ": 6.8, "effective_density_of_conduction_states_at_300_K_per_cm3": 4.5e+20, "conduction_bottom_at": "near k = (−0.32, 0.17, 0.05)", "distance_to_the_next_conduction_band_of_its_spin_eV": 0.0, "distance_to_the_conduction_bottom_of_the_other_spin_eV": 0.83, "hole_mass_mₑ": 8.2, "hole_masses_by_direction_mₑ": {"at 3° from the normal to the ab plane": 4.7, "at 6° from b": 7.7, "at 9° from a": 44}, "hole_density_of_states_mass_mₑ": 6.6, "effective_density_of_valence_states_at_300_K_per_cm3": 4.3e+20, "valence_top_at": "zone-boundary point k = (0.5, 0, −0.5)", "distance_to_the_next_valence_band_of_its_spin_eV": 0.06, "distance_to_the_valence_top_of_the_other_spin_eV": 1.23}, "structure": {"cell": {"a": 6.095, "b": 6.15, "c": 7.891, "alpha": 103.02, "beta": 95.69, "gamma": 104.07}, "sites": [["V", "2i", 0.1956, 0.3652, 0.2231], ["P", "2i", 0.0371, 0.8161, 0.1907], ["P", "2i", 0.2525, 0.5134, 0.6662], ["O", "2i", 0.1277, 0.2564, 0.6718], ["O", "2i", 0.1227, 0.6736, 0.7611], ["O", "2i", 0.1228, 0.2159, 0.979], ["O", "2i", 0.1637, 0.0675, 0.2742], ["O", "2i", 0.1959, 0.6605, 0.1721], ["O", "2i", 0.2588, 0.5186, 0.4781], ["O", "2i", 0.4936, 0.5764, 0.773]], "relaxed_in": "r²SCAN+U (U = 1 eV on V)", "starting_structure": "a calculated one from the Open Quantum Materials Database"}, "ground_state": {"method": "r²SCAN+U", "program": "dft", "energy_above_hull_meV_per_atom": 0, "magnetic_order": "ferromagnetic"}, "notes_on_the_results": {"notes": ["The gap of these bands, 1.07 eV, is well under HSE06's, 2.71, but HSE06 can overstate the gaps of such compounds, so either may be the nearer."], "on_the_method": {"known_error": "We have no test on magnets or on bands as narrow as its electrons' and holes', whose masses depend strongly on the functional and the U, and whose real carriers often hop as small polarons."}}, "run_times": {"this_property": ["r²SCAN+U single point with band energies, 6 runs (20 atoms, 192 k-points, spin-polarised): from 26 s (bands at 189 k-points) to 92 s (bands at 320 k-points) on 16 vCPUs, summing to 6.1 min.", "BoltzTraP2, band interpolation and Boltzmann transport (20 atoms, 6 bands, 561 irreducible k-points): 11 s on 4 vCPUs (AMD EPYC).", "Together these used 98 vCPU-minutes."]}}